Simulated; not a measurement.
{"formula": "SrBi3", "space_group": "Pm-3m", "property": "electron–phonon coupling and superconductivity", "method": {"name": "Harmonic phonons and their coupling to the electrons by linear response in PBEsol, with spin–orbit coupling, and then the isotropic Eliashberg equations, with an assumed μ* of 0.13, the conventional value (arXiv:cond-mat/9604124), which we take at the phonons' root mean square energy", "program": "dft", "known_error": "In our tests on 11 heavy superconductors it gave 0.4 to 3.4 times the measured transition temperatures, and typically 0.8 times."}, "notes": ["The mesh of phonons stands for a supercell 15 Å wide. The electrons' smearing of 0.4 eV, with which the phonons were calculated, can hide a weak charge-density wave. For the sums over the Fermi surface, the phonons and their coupling were interpolated onto a much denser mesh.", "Our own script gets the gap at 0 K, which is Δ and not 2Δ, from the isotropic transition by Mitrović's fit, the coherence length from that gap, and the penetration depth from λ and the plasma energy, as means over directions for a crystal without defects.", "It's in PBEsol since we don't run r²SCAN's linear response with spin–orbit coupling."], "caution": "Some of these results are doubtful; see the notes after them.", "structure": {"cell": {"a": 5.019}, "sites": [["Sr", "1a", 0, 0, 0], ["Bi", "3c", 0, 0.5, 0.5]], "relaxed_in": "r²SCAN+rVV10", "starting_structure": "a calculated one from the Materials Project"}, "values": {"electron_phonon_coupling_lambda": 1.02, "lambda_by_the_element_that_moves": {"Sr": 0.11, "Bi": 0.9}, "three_lowest_branches_share_of_lambda_percent": 44, "most_strongly_coupled_share_of_the_zone_that_gives_half_of_lambda_percent": 46, "superconducting_temperature_K": 3.9, "superconducting_temperature_at_other_mu_star_K": {"0.10": 4.6, "0.16": 3.2}, "superconducting_temperature_anisotropic_K": 4.0, "superconducting_temperature_by_mcmillans_formula_K": 3.9, "superconducting_temperature_by_allen_and_dynes_formula_K": 4.1, "superconducting_gap_meV": 0.65, "gap_spread_percent": 26, "london_penetration_depth_nm": 54, "coherence_length_nm": 120, "sommerfeld_coefficient_with_phonon_enhancement_mJ_per_K2_per_mol_of_formula_units": 10, "states_of_both_spins_at_fermi_level_per_eV_per_atom": 0.52, "plasma_energy_eV": 5.2, "root_mean_square_fermi_speed_1e6_m_per_s": 0.78, "coupling_weighted_logarithmic_mean_phonon_energy_meV": 5.5, "coupling_weighted_root_mean_square_phonon_energy_meV": 6.4, "lambda_times_mean_square_phonon_energy_meV2": 42, "phonon_energy_below_which_half_of_lambda_lies_meV": 5.5, "highest_phonon_energy_meV": 14}, "measured": ["The measured superconducting critical temperature is 5.75 K, by magnetisation and heat capacity, on a single crystal (Shao et al., arXiv:1510.05719, 2015).", "The measured Sommerfeld coefficient is 10.25 mJ/K² per mole of formula units, from the heat capacity, on a single crystal (Shao et al., arXiv:1510.05719, 2015).", "A measured coefficient includes the enhancement of the electrons' mass by phonons and by spin fluctuations.", "Measured: Sommerfeld coefficient 2.56 mJ/(K² mol of atoms) (from the heat capacity, on a single crystal).", "Measured: superconducting temperature 5.62 K (L1_2)."], "ground_state": {"method": "r²SCAN+rVV10", "program": "dft", "energy_above_hull_meV_per_atom": 35, "magnetic_order": "none"}, "notes_on_the_results": {"notes": ["The values aren't for the structure given, but for the one to which it relaxes again in PBEsol without dispersion forces or spin–orbit coupling, where its volume is 2.0% smaller.", "The anisotropic transition temperature is from equations that let the gap vary over the Fermi surface, and follow the density of states away from the Fermi level. At a quarter of that temperature, the middle 90% of the states at the Fermi level have gaps of 0.58 to 0.74 meV, a spread of 26% of their mean.", "With an eighth of the points on the mesh for the Fermi surface, λ comes out 2% higher, and the transition 0.1 K higher. The full mesh's density of states is within 3% of the converged one. The phonons' own mesh wasn't refined. The phonons were calculated directly at none of the wavevectors that would double the primitive cell, so an instability there could be missed."]}, "run_times": {"this_property": ["PBEsol single point (4 atoms, 5×5×5 k-mesh): 2 s on 4 vCPUs (AMD EPYC 9R45).", "PBEsol relaxation, 2 runs (4 atoms, 4 steps): 5 s (500 k-points) and 12 s (13×13×13 k-mesh) on 4 vCPUs.", "PBEsol+SOC DFPT electron–phonon coupling with its ground state, Boltzmann resistivity and Eliashberg equations (4 atoms, 6×6×6 k-mesh, 3×3×3 q-mesh, 16×16×16 fine k- and q-mesh): 17 min on 60 vCPUs (Intel Xeon).", "Together these used 17 vCPU-hours."]}}